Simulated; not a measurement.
{"material": "amorphous Sc₀.₈Si₀.₂O₁.₆ on monolayer WS₂", "family": "amorphous insulators on monolayer channels", "design": {"channel": "WS2", "host": "Sc", "guest": "Si", "share": 0.2, "nitrogen": 0}, "what": "one periodic stack of amorphous Sc₀.₈Si₀.₂O₁.₆ and monolayer WS₂, with two interfaces", "formula": "Sc36W12H8O76S24Si9", "method": "A stack is periodic, with one perfect trigonal prismatic sheet of 12 formula units between the two faces of a film of the insulator. The film was melted and quenched alone by the learned potential PET-MAD, with every mass set to 25 u, and four hydrogens on each face, which extra anions balance (two H₂O in an oxide). Restraints kept it within 21 Å, the anions apart, and each hydrogen on an anion near its face. That potential, with D3's dispersion, laid the sheet on the film and set the stack's height. Then r²SCAN+rVV10 relaxed its atoms for up to about eight steps at Γ, and r²SCAN at one other k-point lined up the sheet and the film's middle by the potentials at their atoms. The insulator's edges are medians over 6 cells of the glass alone, which PET-MAD quenched and r²SCAN relaxed. They are from PBE0 with 1/ε∞ of exact exchange, in one snapshot of PET-MAD's zero-point and 300 K vibrations. The sheet is cut from the 2H crystal, as r²SCAN+rVV10 relaxes that. Its edges are the free sheet's in HSE06, each moved as spin–orbit coupling moves r²SCAN's. The code is our DFT code, but for the crystal, the spin–orbit shifts and the glass's ε∞, which are VASP's.", "check_against_measurements": {"summary": "This method failed its check, against 20 barriers for holes by photoemission on MoS₂ and WS₂ of one or more layers. A change of insulator was 1.31 eV off (root mean square), where 0.5 was allowed and predicting no change gives 1.28. The values were 1.0 eV off, and the worst, one each of TiO₂ and ZnO, 2.5 eV. Three changes of channel on silica were 0.95 eV off, against 0.57. Six conduction edges by internal photoemission were from 0.4 eV too low to 1.4 eV too high. These figures are from before hydrogen was tethered to the anions in the melt. The channel's gap, which the barrier for electrons subtracts, is unchecked, as are the density, the permittivity and the bonds.", "properties": {}}, "caveats": ["The barriers rest on the dipoles of the film's faces, which the potential and the assumed amount of hydrogen set, and the standard errors leave that out. The potential feels no long-range field, and nothing keeps a film unpolarised. So a stack's barriers are for the film's middle, between faces whose own can differ by 2 eV. An insulator that is grown on a sheet may meet it quite differently, and its screening of the sheet's gap isn't included.", "A stack has a gap if r²SCAN gives it over 0.3 eV at its one k-point. The others are averaged in, and the mean is unsound if they are the majority.", "By our own rule, a cell is partly crystallised if its cations' strongest Bragg peak is over half a perfect crystal's. Glassy ones have 0.15 to 0.4 of it, and some lie between.", "The hybrid's gaps of these glasses can miss those of real films by about 2 eV either way. Silica's is 9.9 eV against a measured 8.9 (Afanas'ev and Stesmans, 2000).", "The quick quench leaves defects in some films, such as molecules of water, or silicon with under four anions."], "this_stack": {"electron_barrier_ev": 2.283, "hole_barrier_ev": 2.113, "r2scan_gap_at_one_k_point_ev": 2.455}, "mean_of_all_stacks": {"electron_barrier_ev": 2.26, "hole_barrier_ev": 2.135, "percent_with_a_gap": 100.0}, "partly_crystallised": false, "strongest_bragg_peak_of_the_cations": 0.175, "closest_pair_across_without_hydrogen": {"atoms": "S–O", "angstrom": 3.0}, "hydrogens_on_no_anion": 0, "oxygens_with_two_or_more_hydrogens": 0, "silicons_with_under_four_anions": 0, "quench_ps": 13.8, "structure_from_learned_potential": {"lattice_angstrom": [[10.97, 0.0, 0.0], [-5.485, 9.5, 0.0], [0.0, 0.0, 24.002]], "sites_fractional": [["W", 0.1683, 0.6796, 0.0594], ["S", 0.836, 0.3487, 0.9952], ["S", 0.8351, 0.3467, 0.1249], ["W", 0.3347, 0.0132, 0.0591], ["S", 0.0017, 0.6789, 0.994], ["S", 0.0027, 0.6812, 0.1247], ["W", 0.1671, 0.1784, 0.0603], ["S", 0.8344, 0.8461, 0.9941], ["S", 0.8355, 0.8463, 0.1235], ["W", 0.3352, 0.5152, 0.0611], ["S", 0.0022, 0.1807, 0.9948], ["S", 0.0005, 0.1798, 0.1247], ["W", 0.502, 0.8466, 0.0598], ["S", 0.1696, 0.5129, 0.9948], ["S", 0.1673, 0.514, 0.1254], ["W", 0.5025, 0.3468, 0.0608], ["S", 0.1687, 0.0142, 0.9939], ["S", 0.168, 0.0122, 0.1246], ["W", 0.668, 0.6793, 0.0597], ["S", 0.3345, 0.3479, 0.9976], ["S", 0.3345, 0.3463, 0.1256], ["W", 0.835, 0.0135, 0.0592], ["S", 0.5017, 0.6793, 0.9954], ["S", 0.5037, 0.682, 0.1255], ["W", 0.6689, 0.1807, 0.0595], ["S", 0.3355, 0.8461, 0.9939], ["S", 0.335, 0.8471, 0.1244], ["W", 0.8358, 0.5143, 0.0601], ["S", 0.5025, 0.1819, 0.9945], ["S", 0.5019, 0.1791, 0.1247], ["W", 0.0028, 0.8465, 0.0589], ["S", 0.6678, 0.5123, 0.9953], ["S", 0.669, 0.5143, 0.1254], ["W", 0.0023, 0.3476, 0.0599], ["S", 0.6681, 0.0138, 0.9945], ["S", 0.6693, 0.0142, 0.1244], ["O", 0.1439, 0.2463, 0.6214], ["O", 0.8405, 0.5705, 0.6702], ["O", 0.4679, 0.4078, 0.4112], ["Sc", 0.4814, 0.9892, 0.3549], ["O", 0.1463, 0.7118, 0.6285], ["O", 0.5363, 0.9595, 0.4365], ["Sc", 0.1764, 0.5815, 0.7123], ["Sc", 0.6086, 0.1248, 0.6321], ["Sc", 0.2657, 0.2176, 0.7044], ["O", 0.4259, 0.4007, 0.6667], ["O", 0.7091, 0.4926, 0.4828], ["Sc", 0.556, 0.4983, 0.7306], ["O", 0.6138, 0.1957, 0.3648], ["O", 0.0724, 0.0518, 0.8318], ["O", 0.3433, 0.0352, 0.3055], ["Sc", 0.28, 0.4049, 0.8273], ["O", 0.205, 0.0432, 0.6384], ["Sc", 0.408, 0.9894, 0.7798], ["Sc", 0.8565, 0.7199, 0.3863], ["Sc", 0.5841, 0.3607, 0.5435], ["O", 0.9867, 0.3186, 0.5595], ["O", 0.6167, 0.3508, 0.7535], ["O", 0.9463, 0.5604, 0.544], ["O", 0.1772, 0.1407, 0.4097], ["Si", 0.1211, 0.3735, 0.6015], ["O", 0.3967, 0.3303, 0.8771], ["O", 0.7675, 0.4522, 0.8585], ["Si", 0.6848, 0.2554, 0.7342], ["O", 0.0671, 0.4332, 0.6527], ["O", 0.6203, 0.9376, 0.6622], ["Sc", 0.9716, 0.0192, 0.4499], ["O", 0.7762, 0.6077, 0.7737], ["O", 0.6285, 0.6776, 0.6783], ["O", 0.5621, 0.6623, 0.7813], ["O", 0.9462, 0.743, 0.8546], ["O", 0.0004, 0.7925, 0.7269], ["O", 0.4781, 0.2089, 0.4786], ["Sc", 0.6224, 0.3517, 0.4143], ["Sc", 0.0395, 0.0423, 0.5903], ["O", 0.3444, 0.7686, 0.3397], ["O", 0.2906, 0.7648, 0.5193], ["O", 0.3446, 0.503, 0.3474], ["Sc", 0.7824, 0.1791, 0.3916], ["O", 0.4563, 0.6516, 0.4404], ["O", 0.4732, 0.1977, 0.6028], ["Si", 0.664, 0.9037, 0.6018], ["Sc", 0.8098, 0.6863, 0.5151], ["Sc", 0.1712, 0.7354, 0.3836], ["O", 0.0479, 0.7856, 0.3444], ["O", 0.7915, 0.3035, 0.4551], ["Si", 0.7972, 0.6096, 0.8434], ["O", 0.6767, 0.5828, 0.5817], ["Sc", 0.8083, 0.1986, 0.5199], ["O", 0.9852, 0.7365, 0.4615], ["O", 0.1162, 0.5715, 0.4346], ["Si", 0.9029, 0.6194, 0.7331], ["O", 0.7276, 0.2951, 0.5713], ["O", 0.2606, 0.9882, 0.5392], ["Si", 0.0088, 0.1325, 0.7949], ["O", 0.528, 0.1258, 0.839], ["O", 0.3815, 0.9475, 0.6278], ["O", 0.3812, 0.3506, 0.7732], ["O", 0.8202, 0.9227, 0.6057], ["O", 0.6376, 0.6755, 0.3712], ["O", 0.2114, 0.3772, 0.4522], ["O", 0.8404, 0.0343, 0.7921], ["Sc", 0.645, 0.8538, 0.4213], ["O", 0.2523, 0.7824, 0.747], ["O", 0.548, 0.1043, 0.7176], ["O", 0.257, 0.8792, 0.8484], ["O", 0.5383, 0.7545, 0.5777], ["O", 0.6614, 0.6154, 0.8698], ["O", 0.2905, 0.9412, 0.4057], ["O", 0.7656, 0.2941, 0.675], ["Si", 0.3307, 0.051, 0.5986], ["O", 0.8254, 0.0751, 0.4556], ["Sc", 0.3409, 0.7418, 0.6009], ["O", 0.2552, 0.5408, 0.7768], ["O", 0.6909, 0.985, 0.3496], ["Sc", 0.1019, 0.7576, 0.5449], ["Sc", 0.3966, 0.9896, 0.4767], ["Sc", 0.3018, 0.2656, 0.4784], ["O", 0.2594, 0.5139, 0.5722], ["Sc", 0.2677, 0.5683, 0.4818], ["Sc", 0.4697, 0.5383, 0.6053], ["Sc", 0.6933, 0.0555, 0.8285], ["O", 0.406, 0.6108, 0.8693], ["O", 0.9368, 0.9367, 0.3686], ["Sc", 0.1917, 0.8694, 0.6878], ["Sc", 0.1761, 0.3144, 0.3705], ["O", 0.8683, 0.0013, 0.2369], ["Sc", 0.9145, 0.5159, 0.4583], ["O", 0.8126, 0.5191, 0.3856], ["O", 0.2593, 0.0324, 0.7466], ["O", 0.8216, 0.2082, 0.8867], ["Si", 0.4772, 0.5553, 0.3904], ["O", 0.3664, 0.6596, 0.6721], ["Sc", 0.2735, 0.6853, 0.8332], ["Sc", 0.8926, 0.045, 0.3129], ["O", 0.5129, 0.8815, 0.792], ["Sc", 0.0929, 0.8988, 0.808], ["Sc", 0.9386, 0.3934, 0.8367], ["Sc", 0.1643, 0.001, 0.3503], ["Sc", 0.897, 0.4427, 0.6155], ["Sc", 0.552, 0.311, 0.8371], ["O", 0.0938, 0.1083, 0.516], ["O", 0.6639, 0.03, 0.5652], ["Sc", 0.8018, 0.7223, 0.6375], ["O", 0.0845, 0.1695, 0.7342], ["O", 0.9802, 0.5379, 0.7557], ["O", 0.7793, 0.2454, 0.783], ["O", 0.9674, 0.2371, 0.3534], ["O", 0.0632, 0.2867, 0.826], ["Sc", 0.5331, 0.7806, 0.7214], ["Si", 0.568, 0.6858, 0.848], ["O", 0.4186, 0.3928, 0.5417], ["O", 0.9654, 0.8165, 0.5773], ["O", 0.6579, 0.85, 0.874], ["O", 0.1363, 0.1518, 0.3024], ["O", 0.1052, 0.5518, 0.8684], ["O", 0.7923, 0.8171, 0.4625], ["H", 0.8227, 0.9494, 0.204], ["H", 0.3757, 0.0884, 0.2716], ["H", 0.3553, 0.6868, 0.3328], ["H", 0.1576, 0.1707, 0.2634], ["H", 0.2847, 0.9235, 0.8845], ["H", 0.8824, 0.1924, 0.9109], ["H", 0.3962, 0.3394, 0.9172], ["H", 0.7412, 0.8634, 0.8934]]}, "structure_after_r2scan": {"lattice_angstrom": [[10.97, 0.0, 0.0], [-5.485, 9.5, 0.0], [0.0, 0.0, 24.002]], "sites_fractional": [["W", 0.1568, 0.6761, 0.0648], ["S", 0.8243, 0.3446, 1.0], ["S", 0.8241, 0.3433, 0.1307], ["W", 0.3239, 0.01, 0.0649], ["S", 0.9903, 0.6756, 0.9992], ["S", 0.9911, 0.6771, 0.1304], ["W", 0.1563, 0.1755, 0.0655], ["S", 0.8238, 0.8426, 0.9991], ["S", 0.8241, 0.8422, 0.1294], ["W", 0.3238, 0.511, 0.0661], ["S", 0.9909, 0.1767, 0.9998], ["S", 0.9897, 0.1761, 0.1304], ["W", 0.4908, 0.8433, 0.0649], ["S", 0.158, 0.5098, 0.9998], ["S", 0.1564, 0.5103, 0.131], ["W", 0.4909, 0.3431, 0.0659], ["S", 0.1576, 0.0102, 0.9993], ["S", 0.1569, 0.0089, 0.1305], ["W", 0.657, 0.6759, 0.0648], ["S", 0.323, 0.344, 0.0018], ["S", 0.3231, 0.3426, 0.1312], ["W", 0.8237, 0.0096, 0.0648], ["S", 0.4899, 0.6759, 1.0], ["S", 0.4919, 0.6779, 0.1308], ["W", 0.6576, 0.1769, 0.065], ["S", 0.3239, 0.843, 0.9993], ["S", 0.3238, 0.8431, 0.1301], ["W", 0.8241, 0.5102, 0.0653], ["S", 0.491, 0.1774, 0.9997], ["S", 0.4905, 0.1757, 0.1307], ["W", 0.991, 0.8428, 0.0645], ["S", 0.6567, 0.5086, 0.9999], ["S", 0.6576, 0.5105, 0.1308], ["W", 0.9909, 0.3436, 0.0652], ["S", 0.6569, 0.0102, 0.9995], ["S", 0.6573, 0.0099, 0.1301], ["O", 0.141, 0.247, 0.6161], ["O", 0.8447, 0.5754, 0.6693], ["O", 0.4702, 0.4085, 0.409], ["Sc", 0.4772, 0.9877, 0.3538], ["O", 0.1495, 0.7139, 0.6254], ["O", 0.5395, 0.9624, 0.4349], ["Sc", 0.1797, 0.5757, 0.71], ["Sc", 0.611, 0.1264, 0.6304], ["Sc", 0.2785, 0.2167, 0.7063], ["O", 0.43, 0.4004, 0.6673], ["O", 0.7103, 0.4937, 0.4805], ["Sc", 0.5663, 0.5016, 0.729], ["O", 0.6136, 0.1941, 0.3624], ["O", 0.0864, 0.0588, 0.8318], ["O", 0.3448, 0.0364, 0.3027], ["Sc", 0.2891, 0.406, 0.8267], ["O", 0.2079, 0.045, 0.6381], ["Sc", 0.4171, 0.991, 0.7774], ["Sc", 0.8581, 0.7194, 0.3841], ["Sc", 0.5859, 0.3626, 0.5418], ["O", 0.9887, 0.3274, 0.5537], ["O", 0.6298, 0.3561, 0.7513], ["O", 0.9422, 0.5662, 0.5425], ["O", 0.1803, 0.1433, 0.4066], ["Si", 0.1204, 0.3754, 0.5967], ["O", 0.4025, 0.3335, 0.8789], ["O", 0.7737, 0.4531, 0.8564], ["Si", 0.6949, 0.2583, 0.7324], ["O", 0.0679, 0.4352, 0.6485], ["O", 0.617, 0.9332, 0.6604], ["Sc", 0.9736, 0.0228, 0.4465], ["O", 0.784, 0.6119, 0.7729], ["O", 0.6301, 0.6782, 0.6765], ["O", 0.5675, 0.6629, 0.7799], ["O", 0.9517, 0.7461, 0.8545], ["O", 0.0119, 0.7942, 0.7279], ["O", 0.4806, 0.2115, 0.4773], ["Sc", 0.624, 0.3518, 0.4119], ["Sc", 0.0426, 0.0435, 0.5878], ["O", 0.3401, 0.7674, 0.3435], ["O", 0.2929, 0.7689, 0.5162], ["O", 0.3474, 0.5051, 0.3455], ["Sc", 0.7803, 0.1756, 0.39], ["O", 0.46, 0.652, 0.4386], ["O", 0.4763, 0.2003, 0.6021], ["Si", 0.6639, 0.9032, 0.5998], ["Sc", 0.8132, 0.6856, 0.5132], ["Sc", 0.1672, 0.7386, 0.3883], ["O", 0.0512, 0.7876, 0.3434], ["O", 0.7878, 0.301, 0.4531], ["Si", 0.8038, 0.6112, 0.8426], ["O", 0.6781, 0.583, 0.5799], ["Sc", 0.8067, 0.1978, 0.5178], ["O", 0.9929, 0.7358, 0.4581], ["O", 0.1148, 0.5659, 0.434], ["Si", 0.9094, 0.6218, 0.732], ["O", 0.7285, 0.2957, 0.5692], ["O", 0.2628, 0.9925, 0.5382], ["Si", 0.0206, 0.139, 0.7959], ["O", 0.5353, 0.1313, 0.8353], ["O", 0.3842, 0.9493, 0.6258], ["O", 0.3989, 0.351, 0.7755], ["O", 0.8208, 0.9237, 0.6039], ["O", 0.6405, 0.676, 0.369], ["O", 0.2156, 0.3775, 0.45], ["O", 0.8527, 0.0381, 0.7924], ["Sc", 0.6473, 0.8535, 0.4198], ["O", 0.2668, 0.7818, 0.7421], ["O", 0.556, 0.108, 0.7159], ["O", 0.2657, 0.879, 0.8452], ["O", 0.5401, 0.7542, 0.5749], ["O", 0.6659, 0.6142, 0.8684], ["O", 0.2937, 0.9477, 0.4054], ["O", 0.7724, 0.2956, 0.6725], ["Si", 0.3332, 0.054, 0.5977], ["O", 0.8229, 0.0722, 0.4548], ["Sc", 0.3432, 0.7426, 0.5979], ["O", 0.2652, 0.5398, 0.774], ["O", 0.6938, 0.9828, 0.3486], ["Sc", 0.1045, 0.7611, 0.5424], ["Sc", 0.4018, 0.9927, 0.4763], ["Sc", 0.3031, 0.2636, 0.4771], ["O", 0.2608, 0.5159, 0.5686], ["Sc", 0.27, 0.5672, 0.4795], ["Sc", 0.4685, 0.5376, 0.6048], ["Sc", 0.7016, 0.057, 0.8266], ["O", 0.4126, 0.6131, 0.8677], ["O", 0.9398, 0.9374, 0.3657], ["Sc", 0.1978, 0.8687, 0.6857], ["Sc", 0.1797, 0.3163, 0.3686], ["O", 0.8415, 0.9978, 0.2346], ["Sc", 0.9147, 0.5123, 0.4573], ["O", 0.815, 0.5186, 0.3842], ["O", 0.2664, 0.0319, 0.7454], ["O", 0.8245, 0.2081, 0.8866], ["Si", 0.4804, 0.5563, 0.3882], ["O", 0.3673, 0.6513, 0.6673], ["Sc", 0.2805, 0.6858, 0.83], ["Sc", 0.894, 0.0458, 0.3112], ["O", 0.5217, 0.8837, 0.7905], ["Sc", 0.1004, 0.9018, 0.8079], ["Sc", 0.9421, 0.3944, 0.8365], ["Sc", 0.1663, 0.0022, 0.3476], ["Sc", 0.898, 0.4458, 0.6131], ["Sc", 0.5537, 0.3148, 0.834], ["O", 0.0947, 0.1075, 0.5129], ["O", 0.663, 0.0299, 0.5637], ["Sc", 0.8036, 0.7246, 0.6348], ["O", 0.1017, 0.1831, 0.736], ["O", 0.987, 0.5394, 0.7534], ["O", 0.7896, 0.2461, 0.7805], ["O", 0.9683, 0.2331, 0.3541], ["O", 0.0712, 0.2908, 0.8281], ["Sc", 0.5296, 0.7755, 0.7192], ["Si", 0.5746, 0.6868, 0.8466], ["O", 0.4182, 0.3918, 0.5408], ["O", 0.9678, 0.8193, 0.5751], ["O", 0.6655, 0.8507, 0.8726], ["O", 0.1331, 0.1498, 0.2983], ["O", 0.1109, 0.5557, 0.8651], ["O", 0.7991, 0.8172, 0.4594], ["H", 0.7499, 0.9315, 0.2207], ["H", 0.3866, 0.1022, 0.2726], ["H", 0.3487, 0.6844, 0.3362], ["H", 0.1644, 0.1752, 0.2604], ["H", 0.2951, 0.9219, 0.8815], ["H", 0.8889, 0.1922, 0.9087], ["H", 0.403, 0.3428, 0.9188], ["H", 0.7534, 0.8669, 0.8886]]}, "definitions": "The barrier for holes is the channel's valence edge less the insulator's, and that for electrons is the insulator's conduction edge less the channel's. By our own rule, the glass's valence edge passes over one filled level for every 20 anions, which in oxides usually puts it 0.2 to 0.7 eV under the highest, and with nitrogen can put it further. Its conduction edge passes over up to as many empty levels that are spread over fewer than ten atoms.", "run_times": ["r²SCAN and HSE06 on the channel in our DFT code, 2 runs (3 to 12 atoms): 22 to 28 s each on 16 vCPUs (AMD EPYC, Intel Xeon).", "melt, quench and vibrations of the glass with PET-MAD, 6 runs (104 atoms): 2,207 to 3,698 s each on 4 vCPUs (AMD EPYC).", "r²SCAN relaxation of the glass in our DFT code, 6 runs (104 atoms): 106 to 353 s each on 16 vCPUs (AMD EPYC, Intel Xeon).", "levels of the glass in our DFT code, once with HSE06 and twice with dielectric-dependent PBE0, 6 runs (104 atoms): 241 to 476 s each on 16 vCPUs (AMD EPYC, Intel Xeon).", "melt and quench of the film with PET-MAD, 16 runs (129 atoms): 1,829 to 2,538 s each on 4 vCPUs (AMD EPYC).", "relaxation of the sheet on the film with PET-MAD and D3, 16 runs (165 atoms): 393 to 1,036 s each on 4 vCPUs (AMD EPYC).", "r²SCAN+rVV10 relaxation of the stack in our DFT code, 16 runs (165 atoms): 64 to 180 s each on 16 vCPUs (AMD EPYC, Intel Xeon)."]}